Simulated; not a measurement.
{"formula": "Sr2Ag3AlGe4", "space_group": "P-4m2", "property": "Bader charges", "method": {"name": "r²SCAN, with Bader's analysis of the density", "program": "our DFT code", "known_error": "In our tests on over 100 crystals, our DFT code's and VASP's mean charges of an element differed by 0.01 e in the median, and by about 0.3 e at most, in perchlorates, where our DFT code's match a calculation with all the electrons."}, "notes": ["Sites are numbered by element in the order of the structure's list, and are given only where an element's atoms differ by 0.05 e or more.", "A Bader charge is not an oxidation state: in a salt it's usually smaller, and in an alloy it also counts how the atoms share the space.", "Our own script averages the atoms' charges, and gives any maximum of the density on a bond between two like atoms of a non-metal or metalloid to those atoms.", "Electrons between the atoms, as in an electride, count as an atom's unless the density has a maximum there."], "structure": {"cell": {"a": 4.307, "c": 11.555}, "sites": [["Sr", "2g", 0, 0.5, 0.2513], ["Ag", "1a", 0, 0, 0], ["Ag", "2g", 0, 0.5, 0.6399], ["Al", "1b", 0.5, 0.5, 0], ["Ge", "1c", 0.5, 0.5, 0.5], ["Ge", "1d", 0, 0, 0.5], ["Ge", "2g", 0, 0.5, 0.8642]], "relaxed_in": "r²SCAN", "starting_structure": "a calculated one from the Alexandria database"}, "values": {"mean_charges_e": {"Sr": 1.41, "Ag": -0.45, "Al": 1.45, "Ge": -0.73}, "charges_of_unlike_sites_e": {"Ag1": -0.4, "Ag2": -0.47, "Ge1": -0.22, "Ge2": -0.22, "Ge3": -1.24}, "mean_basin_volumes_Å3": {"Sr": 19.0, "Ag": 22.1, "Al": 11.3, "Ge": 24.6}}, "ground_state": {"method": "r²SCAN", "program": "our DFT code", "energy_above_hull_meV_per_atom": 57, "magnetic_order": "none"}, "run_times": {"this_property": ["Our DFT code, r²SCAN single point with Bader charges (10 atoms, 384 k-points): 31 s on 4 vCPUs (AMD EPYC)."]}}